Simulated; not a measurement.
{"formula": "Na3LiH4", "space_group": "Cmmm", "property": "refractive index and optical absorption", "method": {"name": "r²SCAN by independent particles, moved to HSE06's gap, without excitons, local fields, phonons or spin–orbit coupling", "program": "dft", "known_error": "In our tests on 54 crystals with direct gaps over 1.2 eV, it missed the refractive index measured below the gap by 3% on average, while Abbe numbers were about a quarter too high, and absorption near the edge was often only half the measured."}, "notes": ["The remaining notes are on the crystal's structure and ground state.", "The gap in r²SCAN is typically 20 to 30% too narrow, by our tests."], "values": {"refractive_index_at_long_wavelengths": 1.69, "electronic_permittivity": 2.87, "refractive_index_at_589_nm": 1.74, "refractive_index_at_589_nm_by_polarisation": {"along a": 1.74, "along b": 1.74, "along c": 1.75}, "birefringence_at_long_wavelengths": 0.004, "birefringence_at_589_nm": 0.005, "abbe_number": 19, "onset_of_direct_absorption_at_1_per_μm_eV": 5.21, "onset_above_band_gap_eV": 0.49, "onset_of_direct_absorption_at_10_per_μm_eV": 5.55, "direct_absorption_at_589_nm_per_μm": 0, "efficiency_of_an_ideal_solar_cell_0.5_μm_thick_by_direct_absorption_percent": 0.0}, "structure": {"cell": {"a": 6.557, "b": 9.249, "c": 3.278}, "sites": [["Na", "2a", 0, 0, 0], ["Na", "4f", 0.25, 0.25, 0.5], ["Li", "2b", 0.5, 0, 0], ["H", "4h", 0.2661, 0, 0.5], ["H", "4i", 0, 0.26, 0]], "relaxed_in": "r²SCAN", "starting_structure": "a calculated one from the Alexandria database"}, "ground_state": {"method": "r²SCAN", "program": "dft", "energy_above_hull_meV_per_atom": 34, "magnetic_order": "none"}, "notes_on_the_results": {"notes": ["Every transition is moved up by 0.46 eV, which makes the least direct gap 4.97 eV, as in HSE06. The band gap in HSE06 is 4.72 eV, and without phonons nothing is absorbed between the two.", "The transition across r²SCAN's least direct gap, at Γ, is forbidden or nearly so: its Kane energy 2|p|²/m is under 0.01 eV. The first transition at that point whose mean Kane energy is 1 eV or more lies 0.60 eV higher.", "Some polarisation reaches 1 per μm at 5.16 eV, and at 5.28 eV all of them do, a spread of 0.12 eV. By axis, it is first reached at 5.28 eV along a, 5.24 eV along b and 5.16 eV along c.", "Up to 12 eV, the mean ε₂, smoothed by 0.1 eV, has a peak of 10 at 6.4 eV.", "The onsets share the error of HSE06's gap. In our tests on crystals other than halides to which it gave 4 to 6 eV, HSE06 missed 14 measured band gaps by 0.4 eV on average, nearly always too narrow, and 28 edges of absorption by as much, either way."]}, "run_times": {"this_property": ["HSE06 single point with band energies (8 atoms, 54 k-points, bands at 4 k-points): 8 s on 16 vCPUs (Intel Xeon).", "r²SCAN single point with independent-particle optics (8 atoms, 150 k-points, 40 bands, k·p interpolation between the k-points): 37 s on 4 vCPUs (Intel Xeon).", "r²SCAN single point with independent-particle optics (8 atoms, 150 k-points, 1 k-point for the optics, 16 empty bands): 9 s on 4 vCPUs (Intel Xeon).", "Together these used 5.2 vCPU-minutes."]}}